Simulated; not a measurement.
{"formula": "Ni2CuAl", "space_group": "Fm-3m", "property": "orbital make-up of the electronic states", "method": {"name": "r²SCAN, with Löwdin's projections of the states", "program": "our DFT code", "known_error": "In our tests on 61 crystals, our DFT code and VASP agreed within 0.05 eV on a centre and 1 point on a share nine times in ten, but another choice of orbitals often changes a share by 10 to 60% of itself, and typically moves a centre by 0.1 eV, or by 0.3 for an early metal's d and 0.7 for a metal's p."}, "notes": ["Our DFT code projects the states on free atoms' orbitals, made orthogonal by Löwdin's method, and our own script averages over energy, so counts and shares are approximate.", "A shell's centre is the mean energy of the middle 80% of its filled states, over all its element's atoms, and its marks are the means around their 10% and 90% points. Its count includes its share of the bonds, so a formally empty shell has one too.", "Energies are from the Fermi level, and states are counted down to −12 eV, or −17 for Al 3p. A shell may have gaps between its marks, so its centre is a mean and needn't be a level. Weight in a distant band can pull a mark far out, and the centre too.", "Densities of states are of both spins, and are converged to about 5%, except beside narrow peaks and in dips. Those at the Fermi level are averaged over about 0.1 eV, so beside a steep edge they take in its tail.", "The rest of the states lies in shells that aren't named, such as most elements' outer s, or in no orbital, as between the atoms. Most metals' empty p shells aren't projected on, so their neighbours' counts and shares take in part of that weight."], "caution": "The crystal's structure or ground state is in some doubt; see the notes after the results.", "structure": {"cell": {"a": 5.647}, "sites": [["Ni", "8c", 0.25, 0.25, 0.25], ["Cu", "4a", 0, 0, 0], ["Al", "4b", 0.5, 0.5, 0.5]], "relaxed_in": "r²SCAN", "starting_structure": "a calculated one from the Alexandria database"}, "values": {"filled_shells": {"Ni 3d": {"electrons_per_atom": 9.0, "centre_eV": -2.09, "lower_mark_eV": -4.0, "upper_mark_eV": -0.9}, "Cu 3d": {"electrons_per_atom": 9.7, "centre_eV": -3.19, "lower_mark_eV": -4.5, "upper_mark_eV": -1.4}, "Al 3p": {"electrons_per_atom": 2.6, "centre_eV": -4.15, "lower_mark_eV": -7.3, "upper_mark_eV": -1.2}}, "states_at_the_fermi_level_per_eV_per_atom": 0.52, "mean_states_per_eV_per_atom_in_ranges_from_the_fermi_level": {"−1.5 to 0 eV": 1.11, "−0.3 to 0 eV": 0.38, "0 to 0.3 eV": 0.53, "0 to 1.5 eV": 0.37}, "shares_at_the_fermi_level_percent": {"Ni 3d": 62, "Al 3p": 19, "Cu 3d": 6, "the rest": 14}, "states_at_the_fermi_level_per_eV_per_atom_of_its_element": {"Ni 3d": 0.64, "Cu 3d": 0.12, "Al 3p": 0.38}}, "ground_state": {"method": "r²SCAN", "program": "our DFT code", "energy_above_hull_meV_per_atom": 24, "magnetic_order": "ferromagnetic", "kind_of_order_is_decided_in_this_method": false}, "notes_on_the_results": {"notes": ["Within 1.5 eV of the Fermi level the density of states, per eV and atom and averaged over about 0.1 eV, is highest (2.28) at −1.05 eV. It stays above half of that from −2.38 to −0.83 eV, which reaches beyond those 1.5 eV. Within 1.5 eV of the Fermi level it is lowest (0.25) at the upper end of that range.", "The remaining notes are on the crystal's structure and ground state.", "The crystal lies 24 meV per atom above another structure of this formula, one built by analogy with a form of Pt₂CuAl, in space group P4/mmm.", "The magnetic order is undecided, since the lowest states are too close to rank with confidence. DFT often gives a metal weak moments that the real one lacks, so this one's may not be real."]}, "run_times": {"this_property": ["Our DFT code, r²SCAN single point with density of states (4 atoms, 11×11×11 k-mesh, 20×20×20 k-mesh for the density of states, spin-polarised): 35 s on 4 vCPUs (Intel Xeon)."]}}